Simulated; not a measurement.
{"formula": "Ce6Si4S17", "space_group": "P-1", "property": "a calculation that gave no result", "of": "the band gap in LAK, TASK, mTASK or HLE17, semilocal stand-ins for a hybrid", "method": {"name": "a meta-GGA made for gaps, starting from the crystal as relaxed in r²SCAN", "program": "VASP 6.6.1", "settings": {"functional": "mTASK"}, "in_general": "Each meta-GGA is self-consistent on the ground state's structure and magnetic order, without spin–orbit coupling. Against measured gaps, our mean signed errors for s–p semiconductors and for insulators over 4.5 eV were: TASK +0.1 and −0.5 eV, mTASK +0.4 and +0.5, LAK −0.2 and −2.4, HLE17 −0.3 and −1.7, and r²SCAN −0.6 and −2.5. All were low for oxides with empty d shells, and TASK averaged −0.7 in oxides and fluorides. VASP gives the levels, and our own scripts find the band edges. Any check in GPAW calls Libxc through a wrapper of our own for LAK and HLE17, and makes some of its PAW files afresh."}, "notes": ["Its times may leave out other runs that it had begun."], "structure": {"cell": {"a": 9.004, "b": 10.058, "c": 14.372, "alpha": 82.14, "beta": 86.82, "gamma": 89.3}, "sites": [["Ce", "2i", 0.0209, 0.2692, 0.4591], ["Ce", "2i", 0.0826, 0.5804, 0.1668], ["Ce", "2i", 0.1057, 0.8827, 0.8176], ["Ce", "2i", 0.3311, 0.9124, 0.342], ["Ce", "2i", 0.3686, 0.5671, 0.6759], ["Ce", "2i", 0.4472, 0.2376, 0.0009], ["Si", "2i", 0.231, 0.9384, 0.0985], ["Si", "2i", 0.2488, -0.0021, 0.5842], ["Si", "2i", 0.2513, 0.5589, 0.9241], ["Si", "2i", 0.2741, 0.5586, 0.3938], ["S", "2i", 0.0101, 0.8737, 0.1141], ["S", "2i", 0.0152, 0.9934, 0.6232], ["S", "2i", 0.0424, 0.6474, 0.9524], ["S", "2i", 0.0696, 0.6445, 0.7219], ["S", "2i", 0.1063, 0.7003, 0.3456], ["S", "2i", 0.1861, 0.4819, 0.5314], ["S", "2i", 0.2482, 0.1133, 0.1667], ["S", "2i", 0.2568, 0.3858, 0.8521], ["S", "2i", 0.2945, 0.8072, 0.5408], ["S", "2i", 0.2983, 0.4112, 0.3039], ["S", "2i", 0.3084, 0.1316, 0.4632], ["S", "2i", 0.3212, 0.9814, 0.9572], ["S", "2i", 0.3395, 0.4999, 0.0569], ["S", "2i", 0.3557, 0.0256, 0.7061], ["S", "2i", 0.3666, 0.7839, 0.1657], ["S", "2i", 0.3833, 0.7097, 0.8402], ["S", "2i", 0.4809, 0.6539, 0.3943]], "relaxed_in": "r²SCAN", "starting_structure": "a measured one from the Crystallography Open Database"}, "notes_on_the_results": {"notes": ["It was stopped before it finished."]}, "run_times": {"this_calculation": ["VASP, mTASK ground state and band-edge search, including its r²SCAN start, unfinished (54 atoms, 18 k-points, spin-polarised): 8.0 h on 60 vCPUs (AMD EPYC)."]}}